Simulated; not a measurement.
{"formula": "Ag6CrSiO8", "space_group": "I4_1/amd", "property": "relaxed structure and formation energy", "method": {"name": "r²SCAN", "program": "dft", "known_error": "On oxides and halides in our tests, it missed measured formation enthalpies by 0.07 eV per atom and volumes by 1% on average. Its competing phases and elements may have used any of our builds. Put on one zero, their energies agreed within 0.13 meV per atom in nine of ten, but about one magnetic run in fifty ended in another state."}, "notes": ["A learned potential took the relaxation's first steps, and DFT finished it. No distortion of lower symmetry was looked for, except any that an order of spins or orbitals brings, so the crystal may be unstable against one.", "The hull is built from a list of measured and predicted phases of these elements, in the same method. Most of those were relaxed by a learned potential and then loosely by DFT, which in a few left the potential's cell as it was.", "In our tests the cohesive energies of 22 transition metals missed by 0.4 eV per atom on average, and a compound carries its elements' errors in proportion.", "A label such as Ag1 counts that element's sites, in the structure's order.", "Our list of phases has no other structure of this formula, so none was compared."], "caution": "Some of these results are doubtful; see the notes after them.", "structure": {"origin_choice": 2, "cell": {"a": 6.952, "c": 18.215}, "sites": [["Ag", "8e", 0, 0.25, 0.1386], ["Ag", "16f", 0.2927, 0, 0], ["Cr", "4a", 0, 0.75, 0.125], ["Si", "4b", 0, 0.25, 0.375], ["O", "16h", 0, 0.0544, 0.9261], ["O", "16h", 0, 0.0562, 0.3234]], "relaxed_in": "r²SCAN", "before_relaxation": {"source": "a calculated one from the Materials Project", "space_group": "I4_1/amd", "origin_choice": 2, "cell": {"a": 7.075, "c": 18.491}, "sites": [["Ag", "8e", 0, 0.25, 0.1349], ["Ag", "16f", 0.2954, 0, 0], ["Cr", "4a", 0, 0.75, 0.125], ["Si", "4b", 0, 0.25, 0.375], ["O", "16h", 0, 0.0548, 0.9264], ["O", "16h", 0, 0.0576, 0.3232]]}}, "values": {"formation_energy_eV_per_atom": -1.143, "energy_above_hull_meV_per_atom": 0, "cohesive_energy_eV_per_atom": 4.15, "band_gap_eV": 0.0, "states_at_fermi_level_per_eV_per_atom": 0.04, "unenhanced_sommerfeld_coefficient_mJ_per_K2_per_mol_of_atoms": 0.09, "density_g_per_cm3": 6.45, "volume_Å3_per_atom": 13.76, "magnetic_order": "none", "dimensions_of_bonding": 3, "is_polar": false, "nearest_neighbours_Å": {"Si–O": 1.64, "Cr–O": 1.65, "Ag–O": 2.19}, "neighbours": {"Ag1": "4 O (2 at 2.42 and 2 at 2.44 Å) and 4 Ag at 3.04 Å", "Ag2": "4 O (2 at 2.19 and 2 at 2.47 Å, the nearest two 175° apart) and 3 Ag (1 at 2.88 and 2 at 3.04 Å) [AgO₄, with angles of 69, 80, 104 and 175°]", "Cr": "4 O at 1.65 Å [CrO₄ tetrahedron]", "Si": "4 O at 1.64 Å [SiO₄ tetrahedron]", "O1": "1 Cr at 1.65 Å and 3 Ag (1 at 2.42 and 2 at 2.47 Å)", "O2": "1 Si at 1.64 Å and 3 Ag (2 at 2.19 and 1 at 2.44 Å)"}, "shortest_distances_of_other_pairs_Å": {"Ag–Si": 3.21, "Ag–Cr": 3.48}, "lowest_mixture_of_other_formulas": [{"formula": "Ag4SiO4", "space_group": "P4_2/n", "share_of_atoms": 0.562, "formation_energy_eV_per_atom": -1.114, "structure_is_from": "the Materials Project"}, {"formula": "Ag2CrO4", "space_group": "Pnma", "share_of_atoms": 0.438, "formation_energy_eV_per_atom": -1.17, "structure_is_from": "the Materials Project"}], "energy_above_that_mixture_meV_per_atom": -5}, "notes_on_the_results": {"notes": ["The states at the Fermi level are averaged over about 0.1 eV. Its bands overlap so little that this average may be what gives it most of them, so they and the Sommerfeld coefficient are only rough.", "Through its 4 O, Ag1 shares edges with 4 Ag, and corners with 2 Cr and 2 Si. Through its 4 O, Ag2 shares edges with 3 Ag, and corners with 2 Ag (Ag–O–Ag 105°), 2 Cr and 2 Si. Through its 4 O, Cr shares corners with 12 Ag. Through its 4 O, Si shares corners with 12 Ag.", "The formation energy is relative to fcc Ag, antiferromagnetic bcc Cr, diamond Si and O₂ molecules.", "The relaxed crystal is itself among the listed phases, one from the Materials Project, and the Materials Project or the COD lists a sample in its space group.", "No lower state came from starting with parallel or opposed spins.", "Any gap is under 0.05 eV, as the valence and conduction bands touch or nearly do. They are at most 0.01 eV apart.", "Its bands, in r²SCAN, touch or overlap only slightly, and that functional can close a real gap."]}, "run_times": {"relaxation_and_ground_state": ["The learned potential PET-OMat, first guess at the structure, which DFT may not use (32 atoms): 12 s on 4 vCPUs (AMD EPYC).", "r²SCAN single point, 7 runs (32 atoms): from 20 s (75 k-points, light settings) to 41 s (32 k-points, spin-polarised, light settings) on 4 vCPUs (AMD EPYC), summing to 3.5 min.", "r²SCAN single point, 14 runs: from 13 s (32 atoms, 128 k-points) to 2.8 min (64 atoms, 32 k-points, spin-polarised, light settings) on 16 vCPUs, summing to 7.3 min.", "r²SCAN relaxation (32 atoms, 75 k-points, 7 steps): 15 s on 16 vCPUs (AMD EPYC).", "r²SCAN single point with band energies, 4 runs (32 atoms, 147 k-points): from 15 s (bands at 17 k-points) to 47 s (bands at 186 k-points) on 16 vCPUs (AMD EPYC), summing to 1.9 min.", "Together these used 2.8 vCPU-hours."]}}